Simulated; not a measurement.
{"formula": "AuI", "space_group": "P4_2/ncm", "property": "relaxed structure and ground state", "method": {"name": "r²SCANh", "program": "dft", "in_general": "The crystal is relaxed with density functional theory in a plane-wave PAW code, using r²SCANh, a hybrid of r²SCAN with a tenth of exact exchange, with spin. DFT starts from a learned potential's guess (PET-MAD or PET-OMat) where that lies near the starting structure, and from the starting structure too where the guess goes far. A few collinear magnetic orders are tried wherever a moment survives, and the relaxation keeps the starting symmetry unless such an order lowers it. All this is at 0 K, for perfectly ordered crystals, without zero-point energy, spin–orbit coupling, a Hubbard U or long-range dispersion forces. Here r²SCAN relaxes each crystal first and searches its magnetic orders. r²SCANh then relaxes it again on a coarser k-mesh, and its energy is corrected to the usual mesh by the change that r²SCAN shows between the two. That leaves an error of about 2 meV per atom in an insulator, and up to 20 in a metal. Where both functionals give a crystal no moments and a gap of over 0.15 eV, and r²SCAN shows that the coarser mesh displaces its structure, that is corrected in the same way.", "caveats": ["Spin–orbit coupling, which is left out, may narrow this gap. In our tests on 207 iodides, pooled over methods from PBE and r²SCAN to hybrids and G₀W₀, it took 0.2 eV off the gap in the median, and up to 0.5."]}, "values": {"volume_Å3_per_atom": 35.24, "density_g_per_cm3": 7.63, "formation_energy_eV_per_atom": -0.125, "band_gap_eV": 2.75, "least_direct_gap_eV": 2.99, "magnetic_order": "none"}, "structure": {"origin_choice": 2, "cell": {"a": 4.462, "c": 14.156}, "sites": [["Au", "4c", 0, 0, 0.5], ["I", "4e", 0.25, 0.25, 0.1467]], "relaxed_in": "r²SCANh", "starting_structure": "a measured one from the Crystallography Open Database", "before_relaxation": {"space_group": "P4_2/ncm", "origin_choice": 2, "cell": {"a": 4.35, "c": 13.73}, "sites": [["Au", "4c", 0, 0, 0.5], ["I", "4e", 0.25, 0.25, 0.153]]}}, "measured": ["Measured at an unlisted temperature: a = 4.350 Å and c = 13.730 Å (Wyckoff, Crystal Structures, volume 1, 1963; COD 9008986). The relaxed volume is 8.5% larger. In the measured cell, the relaxed fractional coordinates put every atom within 0.09 Å of its measured place."], "notes_on_the_results": {"notes": ["Relaxed AuI: space group P4_2/ncm, 8 atoms in the primitive cell, 35.24 Å³ per atom, 7.63 g/cm³", "Neighbours: Au has 2 I at 2.61 Å (180° apart) and 4 Au at 3.16 Å. I has 2 Au at 2.61 Å (74° apart).", "The strongest bonds, judged by their lengths, form layers, and the shortest contact between those is I–I at 4.30 Å.", "Formation energy: −0.125 eV per atom, from fcc Au (space group Fm-3m) and solid I₂ (space group Cmce).", "Magnetism: no moments.", "r²SCAN had relaxed the crystal to 34.58 Å³ per atom.", "Band gap (r²SCANh): 2.75 eV, indirect, from Γ to a point near k = (0.46, 0, 0). The least direct gap is 2.99 eV, at Γ. Spin–orbit coupling, which is left out, may narrow this gap. In our tests on 207 iodides, pooled over methods from PBE and r²SCAN to hybrids and G₀W₀, it took 0.2 eV off the gap in the median, and up to 0.5. On this structure r²SCAN's gap is 2.14 eV, and its least direct gap is 2.38 eV. Here k is in the reciprocal axes of the conventional cell."]}, "run_times": {"this_calculation": ["r²SCAN single point, 3 runs (8 atoms): from 5 s (18 k-points) to 10 s (144 k-points) on 4 vCPUs (AMD EPYC), summing to 24 s.", "r²SCAN relaxation, 2 runs (8 atoms): 15 s (32 k-points, 7 steps) and 25 s (144 k-points, 5 steps) on 4 vCPUs (AMD EPYC).", "r²SCANh relaxation (8 atoms, 18 k-points, 5 steps): 41 s on 16 vCPUs (AMD EPYC).", "r²SCAN single point with band energies, 3 runs (8 atoms, 32 k-points): from 8 s (bands at 12 k-points) to 16 s (bands at 64 k-points) on 4 vCPUs (AMD EPYC), summing to 33 s.", "r²SCANh single point with band energies (8 atoms, 36 k-points, bands at 4 k-points): 21 s on 16 vCPUs (AMD EPYC).", "Together these used 23 vCPU-minutes."]}}